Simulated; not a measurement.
{"formula": "Nb2Mo3", "space_group": "I4/mmm", "property": "relaxed structure and formation energy", "method": {"name": "r²SCAN", "program": "dft", "known_error": "On alloys and other crystals with few anions or none in our tests, it missed measured formation enthalpies by 0.05 eV per atom and volumes by 1.5% on average. Its competing phases and elements may have used one too. Put on one zero, their energies agreed within 0.13 meV per atom in nine of ten, but about one magnetic run in fifty ended in another state."}, "notes": ["A learned potential took the relaxation's first steps, and DFT finished it. No distortion of lower symmetry was looked for, except any that an order of spins or orbitals brings, so the crystal may be unstable against one.", "The hull is built from a list of measured and predicted phases of these elements, in the same method. Most of those were relaxed by a learned potential and then loosely by DFT, which in a few left the potential's cell as it was.", "In our tests the cohesive energies of 22 transition metals missed by 0.4 eV per atom on average, and a compound carries its elements' errors in proportion.", "The states at the Fermi level are averaged over about 0.1 eV.", "A label such as Mo1 counts that element's sites, in the structure's order.", "The formation energy is relative to bcc Nb and bcc Mo."], "caution": "Some of these results are doubtful; see the notes after them.", "structure": {"cell": {"a": 3.199, "c": 16.093}, "sites": [["Nb", "4e", 0, 0, 0.4006], ["Mo", "2a", 0, 0, 0], ["Mo", "4e", 0, 0, 0.2033]], "relaxed_in": "r²SCAN", "before_relaxation": {"source": "a guess, made by putting other elements into another crystal's structure, and relaxing or resizing it with learned potentials", "space_group": "I4/mmm", "cell": {"a": 3.208, "c": 16.156}, "sites": [["Nb", "4e", 0, 0, 0.4015], ["Mo", "2a", 0, 0, 0], ["Mo", "4e", 0, 0, 0.2044]]}}, "values": {"formation_energy_eV_per_atom": -0.129, "energy_above_hull_meV_per_atom": 0, "cohesive_energy_eV_per_atom": 6.08, "band_gap_eV": 0.0, "states_at_fermi_level_per_eV_per_atom": 0.52, "unenhanced_sommerfeld_coefficient_mJ_per_K2_per_mol_of_atoms": 1.23, "density_g_per_cm3": 9.55, "volume_Å3_per_atom": 16.47, "magnetic_order": "none", "dimensions_of_bonding": 3, "is_polar": false, "nearest_neighbours_Å": {"Mo–Mo": 2.72, "Nb–Mo": 2.77}, "neighbours": {"Nb": "9 Mo (4 at 2.77, 4 at 2.81 and 1 at 3.17 Å) and 5 Nb at 3.20 Å", "Mo1": "8 Nb at 2.77 Å and 6 Mo (4 at 3.20 and 2 at 3.27 Å)", "Mo2": "9 Mo (4 at 2.72, 4 at 3.20 and 1 at 3.27 Å) and 5 Nb (4 at 2.81 and 1 at 3.17 Å)"}, "lowest_mixture_of_other_formulas": [{"formula": "Nb4Mo5", "space_group": "P-3m1", "share_of_atoms": 0.6, "formation_energy_eV_per_atom": -0.133, "structure_is_by_analogy": true}, {"formula": "NbMo2", "space_group": "I4/mmm", "share_of_atoms": 0.4, "formation_energy_eV_per_atom": -0.114, "structure_is_from": "OQMD"}], "energy_above_that_mixture_meV_per_atom": -4}, "measured": ["Measured on Nb0.4Mo0.6 (alloy, bcc, Im-3m): Sommerfeld coefficient 1.62 mJ/(K²·mol of atoms)."], "notes_on_the_results": {"notes": ["Learned potentials relaxed some other structures of this formula and put them higher, and DFT didn't calculate them, so one may still be lower. The nearest is in space group P4/mmm, and is estimated to lie about 25 meV per atom higher.", "The relaxed crystal is itself among the listed phases, one built by analogy with a form of Ta₂Mo₃.", "No lower state came from starting with parallel spins."]}, "run_times": {"relaxation_and_ground_state": ["The learned potential PET-MAD, first guess at the structure, which DFT may not use (5 atoms): 13 s on 4 vCPUs (AMD EPYC).", "r²SCAN single point, 5 runs (5 atoms): from 4 s (512 k-points, light settings) to 10 s (512 k-points, spin-polarised, light settings) on 4 vCPUs (AMD EPYC), summing to 33 s.", "r²SCAN relaxation, 2 runs (5 atoms): 9 s (1,125 k-points, 4 steps) and 10 s (512 k-points, 6 steps) on 4 vCPUs (AMD EPYC).", "r²SCAN single point with band energies (5 atoms, 576 k-points, bands at 255 k-points): 12 s on 4 vCPUs (AMD EPYC).", "Together these used 5.1 vCPU-minutes."]}}